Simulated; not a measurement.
{"property": "migration barrier of a dopant or an impurity", "host": "Sc2O3", "host_structure": "bixbyite", "guest": "Ga", "defect": "interstitial Ga", "charge": 3, "unpaired_electrons": 0, "choice_of_charge": "A rough first look in r²SCAN tried the charges +3 and +1. This one was taken as the lowest of those over part of the gap. It needn't be the stable one at a given Fermi level.", "definition": "The highest point of the lowest path that was found on which the guest can travel without end in at least one direction, counted from the defect's lowest form (a form is a relaxed local minimum), at a fixed charge and spin. As for diffusion in equilibrium, the path needn't pass through that form, though a guest that starts there has to get out of it first. The guest may take a host atom's site while that atom stays beside it (within 3.3 Å for the lowest form, unless the path has a lower one, and about 4.7 Å on the way, or 0.3 Å more in the larger cell). It leaves out the energy to form the defect, and any trapping at others.", "method": "Plane-wave PAW DFT in our DFT code, on the host's r²SCAN lattice, with the supercell fixed and all atoms free. Forms were relaxed from many starts and joined by climbing-image elastic bands, in r²SCAN at 420 eV, in 80 sites with one mean-value k-point. The search then went on from its low forms and hops in 320 sites with the Γ point. In all it took 97 relaxations and 55 bands in r²SCAN. r²SCAN's barrier is from single points on the deciding structures, at 520 eV with one mean-value k-point. HSE06's adds to each of those the change from r²SCAN to HSE06 in the 80-site cell, where both relaxed the forms and the bands. HSE06 had no search of its own. The barrier has no spin polarisation. Single points at 420 eV, with the searches' k-points, then tested the lowest form and the highest saddle against r²SCAN's triplet and, if that lay under 2.5 eV above, against a start with opposite spins. Warnings about magnetism can come from those. A charged cell has a uniform background, and no correction, which would nearly cancel in a barrier. There is no zero-point, thermal, spin–orbit or added dispersion term.", "known_errors": "Against measured barriers of interstitials, r²SCAN missed 13 in covalent semiconductors, mostly silicon, by 0.11 eV on average (at worst 0.75 too low); 5 of H, Li and He in TiO₂, SnO₂ and In₂O₃ by 0.42 eV on average (at worst 1.15 too low); and 10 loosely measured ones, most in nitrides, by 0.43 eV on average (at worst 1.15 too low). HSE06 did about as well. None was of a halogen or in HfO₂, ZrO₂ or Al₂O₃, and a measured barrier can include trapping or be along a harder direction. The search can miss a lower form or path. A second one, with other random starts and twice the effort, moved 3 of 97 barriers by over 0.1 eV. VASP, on the same structures, came within 0.02 eV of 18 r²SCAN barriers of closed-shell defects in hosts with a gap, on average, and 0.11 at worst.", "migration_barrier_eV": {"r2SCAN": 1.48, "HSE06": 1.48}, "r2SCAN_barrier_is_for_travel": "in all three dimensions", "directions": {"about": "These are r²SCAN's as relaxed, and those by extent count from form A. Directions and planes are in the conventional cell, and stand for their equivalents, which together may span more dimensions than one path does. All but the lowest had a lighter search, and so are upper bounds.", "r2SCAN_barriers_by_extent_of_travel_eV": {"in all three dimensions": 1.48}}, "path": {"about": "Structures and energies here are r²SCAN's as relaxed, before the final single points, and energies count from form A. A letter stands for all of a form's copies by symmetry, and a hop may be taken either way. Up to five of the lowest forms are listed, with those on the path. Other atoms than those named may lie well off their sites.", "forms": {"A": {"r2SCAN_energy_eV": 0.0, "is": "Ga between the sites. Nearest to the guest are 6 O at 1.98 to 2.07 Å."}, "B": {"r2SCAN_energy_eV": 0.34, "is": "Ga between the sites. Nearest to the guest are 6 O at 2.01 Å."}, "C": {"r2SCAN_energy_eV": 0.38, "is": "Ga between the sites. Nearest to the guest are 4 O at 1.80 to 1.87 Å."}, "D": {"r2SCAN_energy_eV": 0.48, "is": "Ga between the sites, with a displaced Sc atom 2.9 Å from it. Nearest to the guest are 3 O at 1.80 Å."}, "E": {"r2SCAN_energy_eV": 0.73, "is": "Ga 0.5 Å from a site of Sc, with a displaced Sc atom 2.7 Å from it. Nearest to the guest are 4 O at 1.87 to 1.99 Å and 1 O at 2.24 Å."}}, "hops": [{"hop": 1, "between": ["A", "C"], "largest_moves": "Ga by 2.0 Å", "r2SCAN_energies_along_it_eV": [0.0, 0.29, 0.94, 1.48, 0.82, 0.38], "is_the_highest": true}], "a_sequence_of_hops_that_repeats": [1, 1], "at_the_highest_saddle": "Nearest to the guest are 3 O at 1.75 to 1.78 Å."}, "r2SCAN_as_relaxed_by_sites_in_the_supercell_eV": {"80": 1.32, "320": 1.48, "80, for the larger cell's form and saddle": 1.32}, "structures": {"about": "The cells are the host's r²SCAN ones. The atoms are those within 4.5 Å of the guest, in Å from it, as r²SCAN relaxed them. The saddle needn't lie beside the lowest form.", "space_group": "Ia-3 (206)", "conventional_cell_ang": [[9.835, 0.0, 0.0], [0.0, 9.835, 0.0], [0.0, 0.0, 9.835]], "supercell_ang": [[-9.835, 9.835, 9.835], [9.835, -9.835, 9.835], [9.835, 9.835, -9.835]], "lowest_form": ["Ga 0.00 0.00 0.00", "O 0.08 -1.98 -0.05", "O 0.05 0.08 1.98", "O -1.98 0.05 -0.07", "O -0.20 0.10 -2.06", "O 0.10 2.06 0.20", "O 2.06 -0.20 -0.10", "Sc -1.50 -1.50 1.50", "Sc -1.35 1.77 -1.39", "Sc 1.40 -1.35 -1.76", "Sc 1.77 1.40 1.35", "O 0.13 2.80 -2.43", "O 2.43 0.13 -2.79", "O 2.80 2.43 -0.12", "O -2.57 -2.67 0.27", "O -2.67 -0.27 2.57", "O -0.27 -2.57 2.67", "Sc -1.23 -3.32 -1.26", "Sc -3.32 1.26 1.23", "Sc 1.26 -1.23 3.32", "O 0.11 -2.62 -2.76", "O -2.62 2.76 -0.10", "O 2.76 0.11 2.62", "Sc 0.91 1.28 -3.70", "Sc 3.70 0.91 -1.28", "Sc 1.28 3.70 -0.91", "Sc -3.71 -1.25 -0.90", "Sc 0.90 -3.71 1.25", "Sc -1.25 0.90 3.72", "Sc -1.24 -1.24 -3.71", "Sc -1.24 3.71 1.24", "Sc 3.71 -1.24 1.24", "O -2.59 -2.14 -2.39", "O -2.14 2.40 2.59", "O 2.40 -2.59 2.14"], "highest_saddle": ["Ga 0.00 0.00 0.00", "O -1.49 0.80 -0.43", "O 0.84 -1.43 -0.60", "O 0.46 0.76 1.54", "Sc -0.73 -0.85 -2.37", "Sc 2.29 -0.70 1.09", "Sc -0.58 2.55 0.66", "O -1.78 -1.94 -0.95", "O 0.67 0.67 -2.70", "O -1.80 -1.47 1.70", "Sc -0.52 -2.80 0.62", "O 0.86 -1.96 2.05", "O 3.01 0.32 -0.52", "Sc -3.08 -0.62 0.25", "O 0.76 2.93 -0.91", "Sc -0.49 -0.63 3.13", "Sc 2.29 1.87 -1.85", "Sc -2.66 1.95 -1.90", "O -2.01 0.40 -3.21", "O 3.15 0.77 2.17", "O 0.50 -1.99 -3.37", "O 0.88 3.45 1.80", "Sc 1.64 1.94 3.09", "O -1.93 3.46 -0.57", "Sc 1.65 -3.14 -1.94", "O -1.83 3.01 2.17", "O 0.47 -4.18 -0.50", "O -4.11 0.80 -0.92", "O 0.91 0.37 4.29", "O -1.77 0.79 3.96", "O -4.04 0.34 1.77", "O 3.63 -1.94 1.75", "Sc 1.99 -0.59 -3.98"]}, "warnings_in_any_run_including_those_set_aside": {"cutoff_below_recommended": "The cutoff of 420 eV is below the recommended 500 eV.", "neb_end_point": "The first end point is at least 0.153 eV higher than another geometry on the same side of the energy maximum, so the barrier from this end point is underestimated.", "lost_moment": "An atom or the cell lost its initial magnetic moment."}, "run_times": ["a first look at one charge, with several r²SCAN relaxations side by side, in our DFT code (81 atoms): 168 s on 16 vCPUs (AMD EPYC).", "a stretch of the search, which is many r²SCAN relaxations and elastic bands, in our DFT code, 2 runs (81 to 321 atoms): 2,126 to 3,912 s each on 16 vCPUs (AMD EPYC).", "r²SCAN single point, in our DFT code, 2 runs (81 atoms): 20 to 24 s each on 16 vCPUs (AMD EPYC).", "r²SCAN single point, at the higher cutoff and on the finer mesh, in our DFT code, 3 runs (321 atoms): 153 to 168 s each on 16 vCPUs (AMD EPYC).", "relaxations in r²SCAN and then in HSE06, in our DFT code (81 atoms): 69 s on 16 vCPUs (AMD EPYC).", "elastic bands in r²SCAN and then in HSE06, with their ends' relaxations, in our DFT code, 2 runs (81 atoms): 223 to 342 s each on 16 vCPUs (AMD EPYC).", "HSE06 single point, in our DFT code (81 atoms): 56 s on 16 vCPUs (AMD EPYC).", "r²SCAN single points that test a closed shell against spin-polarised states, in our DFT code, 3 runs (81 to 321 atoms): 46 to 325 s each on 16 vCPUs (AMD EPYC)."]}